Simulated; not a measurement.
{"formula": "LiSi2N3", "space_group": "Cmc2_1", "property": "point defect", "of": {"defect": "C on N's site", "site": ["N", "8b", 0.1981, 0.3606, 0.126]}, "method": {"name": "r²SCAN supercell at one k-point, searched from several starting structures in PBEsol, corrected for its size, and set against HSE06's band edges", "program": "VASP 6.6.1, with our DFT code for the band edges and the permittivity, and pydefect 0.10.1 for the correction", "known_error": "Twenty-four acceptors' levels were 0.26 eV from measured ones on average, and mostly too deep; formation energies were 0.5 eV off for Schottky and Frenkel pairs, nearly all in halides, and a like calculation of neutral oxygen vacancies was 0.8 eV off."}, "notes": ["The remaining notes are on the crystal's structure and ground state.", "The gap in r²SCAN is typically 20 to 30% too narrow, by our tests."], "caution": "Some of these results are doubtful; see the notes after them.", "values": {"host_band_gap_eV": 6.51, "stable_charges": [1, 0, -1], "transition_levels": [{"charges": "+1/0", "above_valence_band_eV": 0.44, "below_conduction_band_eV": 6.07}, {"charges": "0/-1", "above_valence_band_eV": 2.1, "below_conduction_band_eV": 4.4}], "formation_energy_with_fermi_level_at_valence_band_top_eV": {"+1": 1.39, "0": 1.83, "-1": 3.93}, "formation_energy_with_fermi_level_in_mid_gap_eV": 0.68, "growth_for_these_energies": {"favours_the_defect": "most", "chemical_potentials_from_elements_at_0_K_eV": {"C": 0.0, "N": -2.12}, "in_equilibrium_with": ["elemental C", "solid Li₂SiN₂ from our own calculations", "solid SiC from the Materials Project"]}, "unpaired_electrons": {"+1": 0, "0": 1, "-1": 0}, "capture_of_a_carrier": {"charge_before": 0, "captures": "electron", "zero_phonon_line_eV": 4.4, "relaxation_energy_eV": 0.81, "mean_phonon_energy_meV": 90, "huang_rhys_factor": 9.0, "classical_barrier_to_nonradiative_capture_eV": 4.01, "emission_peak_if_radiative_eV": 3.6, "emission_width_at_300_K_eV": 0.65}}, "structure": {"cell": {"a": 9.206, "b": 5.286, "c": 4.778}, "sites": [["Li", "4a", 0, 0.159, 0], ["Si", "8b", 0.1658, 0.3366, 0.4875], ["N", "4a", 0, 0.2255, 0.5666], ["N", "8b", 0.1981, 0.3606, 0.126]], "relaxed_in": "r²SCAN", "starting_structure": "a calculated one from the Materials Project"}, "ground_state": {"method": "r²SCAN", "program": "our DFT code", "energy_above_hull_meV_per_atom": 0, "magnetic_order": "none"}, "notes_on_the_results": {"notes": ["Charges from +1 to −1 were calculated, in a supercell of 96 atoms whose images lie 10.6 Å apart. There, at one mean-value k-point, away from Γ, VASP relaxed ten defect structures with PBEsol, and then, with r²SCAN, the best at each charge that the defect held. A relaxation stops, often at its first step in the second functional, once it is predicted to gain under 4 meV more in the first or 8 meV in the second, and that gain is counted. One that runs out of steps may have up to 50 meV left. The size correction (after Kumagai and Oba) uses a static permittivity of 7.7 to 9.5 by axis. Of two sites it is on the one that is lowest at a charge of −1, by 0.82 eV in PBEsol. Its other charges were started only there, and on another site its levels may differ.", "Aligned by the mean electrostatic potential, HSE06's valence-band top lies 0.67 eV below r²SCAN's, and its conduction-band bottom 0.09 eV above r²SCAN's, whose gap is 5.75 eV with the supercell's settings. Unless it is said below, a deep level stays put while those edges move, so its depth changes by that edge's shift.", "At a charge of −1, it has 3 Si at 1.77 Å and 1 Li at 2.11 Å, where N had 3 Si at 1.76 Å and 1 Li at 2.20 Å. At a charge of 0, with one unpaired electron and 58% of the atoms' spin on one C, it has 3 Si at 1.81 Å and 1 Li at 2.32 Å, where N had 3 Si at 1.76 Å and 1 Li at 2.20 Å. At a charge of +1, it has 3 Si at 1.83 Å, where N had 3 Si at 1.76 Å and 1 Li at 2.20 Å (of which 1 Li is now 2.50 Å away).", "At a charge of 0 the defect can capture an electron from the conduction-band bottom, which frees 4.40 eV. The atoms then move, by 1.1 amu^½ Å in mass-weighted distance, and give 0.81 eV to phonons, so the emission peaks at 3.60 eV. Of that relaxation, 0.26 eV is the correction for the cell's size, mostly for the ions' polarisation beyond it. The motion and its forces are only those within the cell. By the forces that set off that motion, the phonons' mean energy is 90 meV, and so the Huang–Rhys factor is 9.0. That makes the band 0.63 eV wide at half its height in the cold, and 0.65 eV at 300 K. The two states' parabolas cross 4.0 eV up, which is the classical barrier to capture without light. Any error in HSE06's gap passes into these energies. Stiff modes rule the phonons' mean energy, so the Huang–Rhys factor is a lower bound. The electron is taken from its band's edge, though by this method it first traps itself in this crystal, by 0.60 eV, which would lower the zero-phonon line by as much. In our tests in GaN, this method's emission peaks were 0.15 to 0.9 eV too low.", "N₂ is taken as no richer than at 1000 K and 1 bar, and all else is at 0 K. With the Fermi level less than 2.58 eV below the conduction-band bottom its energy is below zero, so it would form until it had pushed the Fermi level back.", "The level (+1/0) lies inside r²SCAN's own valence band, and would leave the gap if it moved with that edge to HSE06's. By this method, the last hole at a charge of +1 is bound hardly more deeply, if at all, than one that traps itself in the perfect crystal, which gains 0.36 eV with its self-interaction avoided. So it may belong or pass to the host, and that charge may not be stable. Only the nearest neighbours are listed, so longer bonds may be left out. HSE06 often makes so wide a gap too narrow, by a few tenths of an eV or, in the widest, by over 2 eV, so levels may lie further from one edge or both than is given, and one just inside the true gap may be missed. The edges' error also passes into the formation energies of charged states, and of those with a shallow or localised carrier."]}, "run_times": {"this_property": ["Our DFT code, r²SCAN single point (12 atoms, 96 k-points): 4 s on 4 vCPUs (Intel Xeon 6975P-C).", "Our DFT code, HSE06 single point with band energies (12 atoms, 48 k-points, bands at 6 k-points): 32 s on 16 vCPUs (AMD EPYC).", "Our DFT code, r²SCAN single point with band energies (12 atoms, 216 k-points, bands at 4 k-points): 13 s on 4 vCPUs (Intel Xeon).", "Our DFT code, r²SCAN DFPT Γ-point phonons, permittivity and Born charges with their ground state (12 atoms, 96 k-points, further k-points of its own for the field's response): 46 s on 4 vCPUs (Intel Xeon 6975P-C).", "pydefect, finite-size charge corrections, 11 runs: 2 to 3 s each on 4 vCPUs, summing to 23 s.", "Its runs, timed or not, include those on the perfect crystal, and any on an element, but not those behind its hull of competing phases."]}}